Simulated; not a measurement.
{"formula": "WO3", "space_group": "Cmcm", "property": "phonon spectrum", "method": {"name": "harmonic phonons by finite displacements in r²SCAN", "program": "Our DFT code for the forces and phonopy 4.13 for the dynamical matrices, with our own scripts for the force constants, their interpolation and the sums", "known_error": "In our tests of r²SCAN, 11 of 136 crystals with a measured structure had an imaginary mode, and in 7 crystals whose lowest mode was at 20i to 73i cm⁻¹, VASP's lay within 9 cm⁻¹ of it. Those tests had phonopy's usual interpolation, and not this one, which hasn't been tested against measurement. It's least sure for the softest sound waves, which it can make too stiff or too soft, above all in layers, chains or molecules."}, "notes": ["The force constants are from frozen waves at 8 distinct wavevectors, on a superlattice that is at least 10 Å across.", "The LO–TO splitting is from Born charges and ε∞ found by perturbation theory in our DFT code with r²SCAN.", "The optical frequencies at Γ are without the shift of the longitudinal modes.", "The zone's boundary is listed only where a wave doubles the cell.", "A negative frequency is an imaginary one.", "Wavevectors q are in the reciprocal axes of the conventional cell.", "The values leave out spin–orbit coupling.", "The remaining notes are on the crystal's structure and ground state.", "The gap in r²SCAN is typically 20 to 30% too narrow, by our tests.", "With spin–orbit coupling a gap in r²SCAN is usually too narrow, so it needn't be nearer the real one than the gap without."], "caution": "Some of these results are doubtful; see the notes after them.", "values": {"has_imaginary_modes": true, "most_imaginary_frequency_cm-1": -56, "most_imaginary_at": "q = (1, 0, 0)", "highest_frequency_cm-1": 1088, "optical_frequencies_at_gamma_cm-1": [73, 100, 114, 244, 245, 270, 281, 282, 291, 313, 315, 323, 323, 328, 424, 610, 712, 721, 797, 797, 1009], "highest_longitudinal_frequency_at_gamma_cm-1": 1013, "frequencies_at_zone_boundary_cm-1": {"q = (1, 0, 0)": [-56, -52, -35, -31, 51, 192, 212, 219, 270, 291, 307, 325, 327, 350, 426, 432, 443, 447, 550, 733, 859, 868, 1055, 1088], "q = (1/2, 1/2, 0)": [-53, 44, 66, 120, 187, 198, 204, 253, 254, 290, 312, 322, 326, 327, 360, 375, 383, 449, 583, 751, 755, 797, 1024, 1057], "q = (1, 0, 1/2)": [-34, -34, 149, 149, 157, 157, 222, 222, 225, 225, 250, 250, 413, 413, 414, 414, 429, 429, 677, 677, 863, 863, 1072, 1072], "q = (0, 0, 1/2)": [57, 57, 60, 60, 183, 183, 262, 262, 282, 282, 301, 301, 317, 317, 327, 327, 409, 409, 717, 717, 797, 797, 992, 992], "q = (1/2, 1/2, 1/2)": [96, 96, 156, 156, 184, 184, 204, 204, 294, 294, 306, 306, 340, 340, 361, 361, 420, 420, 735, 735, 758, 758, 1041, 1041]}, "dispersion_cm-1": {"(ζ, 0, 0)": {"ζ = 0": [0, 0, 0, 73, 100, 114, 244, 245, 270, 281, 282, 291, 313, 315, 323, 328, 396, 424, 610, 712, 797, 797, 990, 1009], "ζ = 1/4*": [41, 50, 78, 107, 125, 165, 222, 234, 255, 271, 278, 298, 310, 326, 330, 368, 395, 429, 608, 739, 811, 811, 1001, 1017], "ζ = 1/2*": [61, 120, 132, 146, 156, 160, 164, 241, 247, 248, 290, 306, 321, 332, 377, 399, 411, 436, 596, 753, 836, 840, 1024, 1053], "ζ = 3/4*": [52, 71, 77, 92, 99, 184, 189, 223, 257, 293, 303, 308, 328, 344, 413, 420, 438, 441, 569, 741, 853, 861, 1046, 1083], "ζ = 1": [-56, -52, -35, -31, 51, 192, 212, 219, 270, 291, 307, 325, 327, 350, 426, 432, 443, 447, 550, 733, 859, 868, 1055, 1088]}, "(0, ζ, 0)": {"ζ = 0": [0, 0, 0, 73, 100, 114, 244, 245, 270, 281, 287, 291, 315, 323, 323, 328, 396, 424, 610, 712, 721, 797, 986, 1013], "ζ = 1/4*": [40, 42, 82, 84, 140, 162, 223, 233, 233, 267, 283, 296, 320, 326, 341, 368, 397, 429, 608, 742, 751, 798, 998, 1023], "ζ = 1/2*": [61, 96, 107, 155, 158, 160, 198, 204, 230, 243, 302, 309, 319, 327, 386, 406, 409, 438, 595, 777, 799, 810, 1024, 1054], "ζ = 3/4*": [55, 63, 81, 83, 84, 182, 205, 207, 252, 286, 310, 319, 327, 331, 417, 423, 435, 445, 569, 747, 843, 853, 1046, 1081], "ζ = 1": [-56, -52, -35, -31, 51, 192, 212, 219, 270, 291, 307, 325, 327, 350, 426, 432, 443, 447, 550, 733, 859, 868, 1055, 1088]}, "(0, 0, ζ)": {"ζ = 0": [0, 0, 0, 73, 100, 244, 245, 270, 281, 282, 291, 313, 315, 321, 323, 328, 398, 424, 712, 721, 797, 797, 969, 1009], "ζ = 1/8*": [18, 18, 42, 72, 102, 240, 246, 270, 280, 284, 290, 314, 314, 321, 324, 328, 399, 423, 713, 721, 797, 797, 971, 1008], "ζ = 1/4*": [34, 34, 66, 69, 119, 228, 250, 271, 278, 288, 288, 311, 314, 320, 325, 327, 401, 419, 714, 720, 797, 798, 977, 1004], "ζ = 3/8*": [47, 48, 64, 67, 151, 210, 255, 268, 279, 285, 294, 307, 316, 319, 326, 327, 405, 415, 715, 718, 797, 798, 984, 999], "ζ = 1/2": [57, 57, 60, 60, 183, 183, 262, 262, 282, 282, 301, 301, 317, 317, 327, 327, 409, 409, 717, 717, 797, 797, 992, 992]}}, "density_of_states": {"bin_width_cm-1": 100, "percent_of_modes": [8, 17, 21, 19, 10, 1, 3, 8, 5, 0, 8], "percent_imaginary": 0.4}, "mean_frequency_cm-1": null, "zero_point_energy_meV_per_atom": null, "vibrational_entropy_J_per_K_mol_atoms": null, "isochoric_heat_capacity_J_per_K_mol_atoms": null}, "structure": {"cell": {"a": 5.469, "b": 5.505, "c": 7.431}, "sites": [["W", "4c", 0, 0.0637, 0.25], ["O", "4a", 0, 0, 0], ["O", "8g", 0.2526, 0.7699, 0.25]], "relaxed_in": "r²SCAN", "starting_structure": "a calculated one from the Materials Project"}, "ground_state": {"method": "r²SCAN", "program": "our DFT code", "energy_above_hull_meV_per_atom": 0, "magnetic_order": "none"}, "notes_on_the_results": {"notes": ["For the interpolation, each force constant, apart from the dipoles' part, which is summed by Ewald's method, is shared among its pair's periodic images, with weights that fall as the seventh power of their distance, and the shares are then adjusted to meet Born and Huang's conditions of rotational invariance and zero stress. That leaves the modes at the superlattice's own wavevectors as they were calculated.", "There are imaginary modes at 3 of the 8 wavevectors that were calculated. The lowest calculated mode is 56i cm⁻¹ at the zone-boundary point q = (1, 0, 0). It has 100% of its kinetic energy on O. O moves furthest. So the crystal would distort at 0 K, unless zero-point motion prevents it. Heat can make such a structure stable, which harmonic phonons can't show.", "The sums over the modes don't count as values, since they need every mode to be real. With every imaginary mode, which is 0.4% of all, taken as a real one of the same size, the sums over the zone give a mean frequency of 401 cm⁻¹, a zero-point energy of 74.6 meV per atom, and at 298 K an entropy of 19.6 and a heat capacity of 18.2 J/(K·mol of atoms). The lowest gap in the spectrum runs from 449 to 550 cm⁻¹.", "The dispersion's lines are in the reciprocal axes of the conventional cell, and run from Γ up to the wave that doubles the primitive cell. A point with * is interpolated, which is least sure for the lowest branches, and can make a real mode imaginary, or an imaginary one real. At ζ = 0 the longitudinal modes have their shift for that direction."]}, "run_times": {"this_property": ["Our DFT code, r²SCAN single point, 11 runs (8 atoms, 256 k-points): 9 to 19 s each on 4 vCPUs (AMD EPYC), summing to 3.2 min.", "Our DFT code, r²SCAN single point, 42 runs: from 10 s (16 atoms, 128 k-points) to 32 s (32 atoms, 64 k-points) on 16 vCPUs (AMD EPYC), summing to 12 min.", "Our DFT code, r²SCAN DFPT permittivity and Born charges with their ground state (8 atoms, 128 k-points, further k-points of its own for the field's response): 20 s on 16 vCPUs (AMD EPYC).", "phonopy, phonon spectrum and thermal properties from given force constants (8 atoms): 2 s on 4 vCPUs (AMD EPYC).", "phonopy, phonon spectrum and thermal properties from given force constants (8 atoms): 10 s on 1 vCPU (Intel Xeon).", "phonopy, phonon density of states from given force constants (8 atoms): 3 s on 1 vCPU (Intel Xeon).", "phonopy, phonon dispersion from given force constants (8 atoms): 1 s on 1 vCPU (Intel Xeon).", "Together these used 3.4 vCPU-hours."]}}